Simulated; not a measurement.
{"formula": "LiSr2TcH6", "space_group": "P-3m1", "property": "effective masses", "method": {"name": "r²SCAN without spin–orbit coupling or phonons, as the bare bands' conductivity masses, averaged over each edge's carriers at 300 K", "program": "The DFT code and BoltzTraP2 26.3.1", "known_error": "We have no test on bands as narrow as its holes', whose masses depend strongly on the functional, and whose real carriers often hop as small polarons, while in our tests the electrons' masses of 12 semiconductors were 8% off HSE06's."}, "notes": ["A carrier's mass is the harmonic mean over directions.", "The distance to the next band is the least at one k-point, among the states within 0.1 eV of the edge.", "Spin–orbit coupling splits a degenerate valence top, and can make the holes' density-of-states mass lighter.", "Coordinates of k are in the reciprocal axes of the conventional cell.", "The remaining notes are on the crystal's structure and ground state.", "The gap in r²SCAN is typically 20 to 30% too narrow, by our tests."], "caution": "The crystal's structure or ground state is in some doubt; see the notes after the results.", "structure": {"cell": {"a": 5.345, "c": 4.859}, "sites": [["Li", "1a", 0, 0, 0], ["Sr", "2d", "1/3", "2/3", 0.2805], ["Tc", "1b", 0, 0, 0.5], ["H", "6i", 0.1575, 0.8425, 0.7201]], "relaxed_in": "r²SCAN", "starting_structure": "a calculated one from the Alexandria database"}, "values": {"electron_mass_mₑ": 1.2, "electron_masses_by_direction_mₑ": {"in the ab plane": 1.1, "along c": 1.7}, "electron_density_of_states_mass_mₑ": 4.1, "effective_density_of_conduction_states_at_300_K_per_cm3": 2.1e+20, "conduction_bottom_at": "near k = (0.33, 0.31, 0.5)", "distance_to_the_next_conduction_band_eV": 0.0, "hole_mass_mₑ": 10, "hole_masses_by_direction_mₑ": {"in the ab plane": 12, "along c": 8.0}, "hole_density_of_states_mass_mₑ": 17, "effective_density_of_valence_states_at_300_K_per_cm3": 1.7e+21, "valence_top_at": "Γ", "distance_to_the_next_valence_band_eV": 0.0}, "ground_state": {"method": "r²SCAN", "program": "dft", "energy_above_hull_meV_per_atom": 36, "magnetic_order": "none"}, "notes_on_the_results": {"notes": ["Two bands meet at the valence top, to within 5 meV.", "The remaining notes are on the crystal's structure and ground state.", "The crystal lies 36 meV per atom above another structure of this formula, one from our own calculations in space group Fm-3m."]}, "run_times": {"this_property": ["r²SCAN single point with band energies, 3 runs (10 atoms, 5×5×5 k-mesh): from 4 s (bands at 2 k-points) to 7 s (bands at 62 k-points) on 4 vCPUs, summing to 17 s.", "r²SCAN single point with band energies, 4 runs (10 atoms, 5×5×5 k-mesh): from 6 s (bands at 288 k-points) to 8 s (bands at 320 k-points) on 16 vCPUs, summing to 26 s.", "BoltzTraP2, band interpolation and Boltzmann transport (10 atoms, 5 bands, 593 irreducible k-points): 39 s on 4 vCPUs (AMD EPYC).", "Together these used 11 vCPU-minutes."]}}